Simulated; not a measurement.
{"formula": "Nb4Co4Si7", "space_group": "I4/mmm", "property": "surface energy and work function", "of": {"face": "(1 0 1)", "terminations": ["Si (out of NbSi3), with Si at 0.23 Å, 2 Nb at 0.76 Å, 2 Co (out of Co2Si) at 0.91 Å and 2 Si at 1.38 Å beneath it as cut", "Si (out of Co2Si), with NbSi2 (out of NbSi3) at 0.93 Å and 2 Co at 1.40 Å beneath it as cut"]}, "method": {"name": "r²SCAN on a slab", "program": "dft", "known_error": "In our r²SCAN tests, work functions were 0.2 eV too low on average and up to 0.7 (37 faces of 16 crystals), and five elements' mean surface energies within 21% of measurement; compounds' are untested."}, "notes": ["The slab has no spin, so any moment that Co would take up at the face is left out.", "The surface stress is rough: in our test on one face of a metal, it went from 0.8 to 1.9 N/m with the mesh and the thickness.", "The cut isn't flat, but goes round some atoms.", "The slab's two sides differ, so its energy and stress are their means, and any pair of numbers is in the order of the terminations.", "The slab is bare and stoichiometric. A learned potential (PET-OMat) chose its cut and starting positions, from which r²SCAN relaxed it, with its middle held. A reconstruction may have been missed, and no other thickness was tried."], "structure": {"cell": {"a": 12.49, "c": 4.948}, "sites": [["Nb", "8h", 0.3659, 0.3659, 0], ["Nb", "8i", 0.1916, 0, 0], ["Co", "16k", 0.1487, 0.6487, 0.25], ["Si", "4e", 0, 0, 0.2508], ["Si", "8h", 0.2092, 0.2092, 0], ["Si", "8i", 0.4054, 0, 0], ["Si", "8j", 0.2007, 0.5, 0]], "relaxed_in": "r²SCAN", "starting_structure": "a calculated one from the Materials Project", "slab": {"atoms": 90, "thickness_A": 13.8, "surface_cell": {"a": 9.17, "b": 9.17, "gamma": 85.8}}}, "values": {"mean_surface_energy_J_per_m2": 2.5, "work_function_eV": [4.66, 4.38], "mean_tensile_surface_stress_averaged_over_directions_N_per_m": 1.9, "outer_atoms_move_out_from_slab_middle_A": [{"Si": -0.1}, {"Si": -0.36}]}, "ground_state": {"method": "r²SCAN", "program": "dft", "energy_above_hull_meV_per_atom": 0, "magnetic_order": "none"}, "notes_on_the_results": {"notes": ["The cut breaks 16.7 Nb–Si (2.70 to 2.82 Å), 14.3 Co–Si (2.29 to 2.33 Å), 9.5 Nb–Co (2.99 Å), 9.5 Nb–Nb (3.07 Å), 4.8 Co–Co (2.47 Å) and 2.4 Si–Si (2.36 to 2.48 Å) bonds per nm², for the two new faces together.", "Another cut of this face gives 2.46 J/m², as the mean of its two sides."]}, "run_times": {"this_property": ["The learned potential PET-OMat, first guess at the structure, which DFT may not use (30 atoms): 14 s on 4 vCPUs (AMD EPYC).", "The learned potential PET-OMat, screening and relaxations of candidate slabs, 4 runs: from 53 s (at most 112 atoms, 1 face) to 3.1 min (at most 200 atoms, 6 faces) on 16 vCPUs (AMD EPYC), summing to 7.2 min.", "r²SCAN relaxation in a fixed cell, 5 runs (cell with vacuum): from 73 s (60 atoms, 24 k-points, 6 steps) to 5.5 min (60 atoms, 32 k-points, 5 steps) on 16 vCPUs, summing to 16 min.", "r²SCAN single point, 4 runs: from 2.7 min (60 atoms, 55 k-points, cell with vacuum) to 8.0 min (30 atoms, 528 k-points) on 4 vCPUs (Intel Xeon), summing to 19 min.", "r²SCAN single point, 4 runs (cell with vacuum): from 96 s (90 atoms, 36 k-points) to 4.6 min (60 atoms, 66 k-points) on 16 vCPUs, summing to 14 min.", "Together these used 11 vCPU-hours.", "These runs were for 5 cuts of its faces together."]}}